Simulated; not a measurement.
{"formula": "C13H21NO3", "space_group": "P2_1", "property": "Bader charges", "method": {"name": "r²SCAN+rVV10, with Bader's analysis of the density", "program": "our DFT code", "known_error": "In our tests on over 100 crystals, our DFT code's and VASP's mean charges of an element differed by 0.01 e in the median, and by about 0.3 e at most, in perchlorates, where our DFT code's match a calculation with all the electrons."}, "notes": ["Sites are numbered by element in the order of the structure's list, and are given only where an element's atoms differ by 0.05 e or more.", "A Bader charge is not an oxidation state: in a salt it's usually smaller, and in an alloy it also counts how the atoms share the space.", "Our own script averages the atoms' charges, and gives any maximum of the density on a bond between two like atoms of a non-metal or metalloid to those atoms.", "The remaining notes are on the crystal's structure and ground state.", "In a crystal of molecules, the gap in r²SCAN+rVV10 was typically 35 to 45% narrower than by G₀W₀ in our tests."], "structure": {"cell": {"a": 6.32, "b": 9.071, "c": 10.902, "beta": 95.68}, "sites": [["C", "2a", 0.0545, 0.0043, 0.298], ["C", "2a", 0.0785, 0.1471, 0.3704], ["C", "2a", 0.0884, 0.8405, 0.9362], ["C", "2a", 0.1414, 0.4118, 0.6813], ["C", "2a", 0.1463, 0.7462, 0.2784], ["C", "2a", 0.2351, 0.6315, 0.3744], ["C", "2a", 0.2302, 0.1781, 0.7891], ["C", "2a", 0.2369, 0.8948, 0.326], ["C", "2a", 0.2614, 0.9455, 0.9024], ["C", "2a", 0.3038, 0.8701, 0.4645], ["C", "2a", 0.3794, 0.7105, 0.472], ["C", "2a", 0.3969, 0.8743, 0.8107], ["C", "2a", 0.3963, 0, 0.0166], ["H", "2a", -0.0163, 0.812, 0.854], ["H", "2a", -0.0077, 0.8918, 1.0025], ["H", "2a", 0.0558, 0.7205, 0.6531], ["H", "2a", 0.0443, 0.03, 0.1993], ["H", "2a", 0.0901, 0.1271, 0.4697], ["H", "2a", 0.1709, 0.4102, 0.5838], ["H", "2a", 0.1596, 0.7402, 0.9772], ["H", "2a", 0.1903, 0.7146, 0.188], ["H", "2a", 0.1663, 0.884, 0.5172], ["H", "2a", 0.2206, 0.2071, 0.3498], ["H", "2a", 0.2856, 0.4497, 0.7354], ["H", "2a", 0.301, 0.8542, 0.7236], ["H", "2a", 0.2981, 0.0622, 0.0755], ["H", "2a", 0.3757, 0.9236, 0.2792], ["H", "2a", 0.3805, 0.6575, 0.5619], ["H", "2a", 0.4263, 0.9467, 0.5017], ["H", "2a", 0.4564, 0.7687, 0.8478], ["H", "2a", 0.464, 0.9053, 0.0687], ["H", "2a", 0.4596, 0.2028, 0.557], ["H", "2a", 0.4682, 0.443, 0.2068], ["H", "2a", 0.4757, 0.5707, 0.0088], ["O", "2a", 0.1353, 0.0674, 0.8438], ["O", "2a", 0.1917, 0.5017, 0.3729], ["O", "2a", 0.4222, 0.2012, 0.7968], ["N", "2a", 0.085, 0.2648, 0.7236]], "relaxed_in": "r²SCAN+rVV10", "starting_structure": "a measured one from the Crystallography Open Database"}, "values": {"mean_charges_e": {"C": 0.33, "H": 0.03, "O": -1.21, "N": -1.24}, "charges_of_unlike_sites_e": {"C1": 0.06, "C2": -0.02, "C3": -0.01, "C4": 0.33, "C5": 0.32, "C6": 1.06, "C7": 2.14, "C8": 0.03, "C9": 0.47, "C10": 0.0, "C11": -0.04, "C12": -0.03, "C13": -0.04, "H1": 0.03, "H2": 0.01, "H3": 0.01, "H4": -0.01, "H5": 0.01, "H6": 0.05, "H7": 0.01, "H8": 0.09, "H9": 0.01, "H10": 0.03, "H11": 0.04, "H12": 0.01, "H13": 0.0, "H14": 0.03, "H15": 0.03, "H16": 0.03, "H17": 0.01, "H18": 0.05, "H19": 0.06, "H20": 0.06, "H21": 0.03, "O1": -1.15, "O2": -1.21, "O3": -1.27}, "mean_basin_volumes_Å3": {"C": 7.8, "H": 6.7, "O": 16.2, "N": 11.5}}, "ground_state": {"method": "r²SCAN+rVV10", "program": "our DFT code", "energy_above_hull_meV_per_atom": 122, "magnetic_order": "none"}, "notes_on_the_results": {"notes": ["The basins leave out 3% of the cell, where the density is under 0.001 electrons per bohr³.", "The remaining notes are on the crystal's structure and ground state.", "Its volume ends 6% smaller than in the measured structure from which it began. The calculation leaves out thermal and zero-point expansion."]}, "run_times": {"this_property": ["Our DFT code, r²SCAN+rVV10 single point with Bader charges (76 atoms, 60 k-points): 55 s on 16 vCPUs (Intel Xeon)."]}}